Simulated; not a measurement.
{"formula": "KTl3U2Te6", "space_group": "C2/m", "property": "Bader charges", "method": {"name": "r²SCAN+rVV10, with Bader's analysis of the density", "program": "our DFT code", "known_error": "In our tests on over 100 crystals, our DFT code's and VASP's mean charges of an element differed by 0.01 e in the median, and by about 0.3 e at most, in perchlorates, where our DFT code's match a calculation with all the electrons."}, "notes": ["Sites are numbered by element in the order of the structure's list, and are given only where an element's atoms differ by 0.05 e or more.", "A Bader charge is not an oxidation state: in a salt it's usually smaller, and in an alloy it also counts how the atoms share the space.", "Our own script averages the atoms' charges, and gives any maximum of the density on a bond between two like atoms of a non-metal or metalloid to those atoms.", "The values leave out spin–orbit coupling.", "The remaining notes are on the crystal's structure and ground state.", "A partly filled 5f shell has several states in r²SCAN, and a calculation can end in one that is up to 0.1 eV per atom above the lowest, with another gap and another ranking of the magnetic orders.", "The ground state's moments on uranium are the spins alone, without the orbital moments that spin–orbit coupling brings. The real moments on uranium, and their order, may be quite different, or they may vanish.", "The ground state leaves out spin–orbit coupling, which may narrow or close its gap.", "r²SCAN+rVV10 can choose the wrong magnetic order, or give one to a crystal that really has none."], "caution": "The crystal's structure or ground state is in some doubt; see the notes after the results.", "structure": {"cell": {"a": 20.582, "b": 4.543, "c": 9.655, "beta": 105.3}, "sites": [["K", "2a", 0, 0, 0], ["Tl", "2c", 0, 0, 0.5], ["Tl", "4i", 0.3444, 0, 0.1691], ["U", "4i", 0.3298, 0, 0.6712], ["Te", "4i", 0.1738, 0, 0.5606], ["Te", "4i", 0.1773, 0, 0.1153], ["Te", "4i", 0.4761, 0, 0.7317]], "relaxed_in": "r²SCAN+rVV10", "starting_structure": "a calculated one from the Alexandria database"}, "values": {"mean_charges_e": {"K": 0.77, "Tl": 0.49, "U": 1.75, "Te": -0.95}, "charges_of_unlike_sites_e": {"Te1": -0.97, "Te2": -0.99, "Te3": -0.91}, "mean_basin_volumes_Å3": {"K": 21.3, "Tl": 33.1, "U": 23.6, "Te": 44.6}}, "ground_state": {"method": "r²SCAN+rVV10", "program": "our DFT code", "energy_above_hull_meV_per_atom": 39, "magnetic_order": "antiferromagnetic"}, "notes_on_the_results": {"notes": ["The remaining notes are on the crystal's structure and ground state.", "In r²SCAN+rVV10, a gap as narrow as this crystal's is often half the real one, or less."]}, "run_times": {"this_property": ["Our DFT code, r²SCAN+rVV10 single point with Bader charges (12 atoms, 96 k-points, spin-polarised): 6.5 min on 16 vCPUs (AMD EPYC)."]}}